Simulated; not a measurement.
{"formula": "Sr2DyRuO6", "space_group": "P2_1/c", "property": "infrared spectrum", "method": {"name": "r²SCAN, from the harmonic vibrations at Γ and the Born charges, with those charges from Berry phases, and with the electronic permittivity in HSE06", "program": "our DFT code", "known_error": "In our tests of r²SCAN on 200 measured infrared and Raman lines of 41 crystals, half of the frequencies were within 1.6% and nine in ten within 7%, soft ones worst, but no intensity was compared with a measurement; none of those tests used our PAW files with 4f in the core or was on a magnet."}, "notes": ["In our tests HSE06's electronic permittivity was 5% below the measured one in MnO, and 7 to 25% below PBEsol+U's in four oxides.", "By symmetry, the optical modes are 12Ag + 12Bg, seen in Raman spectra alone; and 17Au + 16Bu, seen in infrared spectra alone.", "Only a few kinds of bond are examined in naming a mode's motion, so it may also stretch others.", "The lines are at their harmonic, transverse frequencies. Stability away from Γ wasn't calculated. Intensities are areas, averaged over directions and for a mole of the formula as it's written. A relative one has the largest as 100, and is null where symmetry forbids the line. Brackets give the direction of the field that is absorbed. Only the main shares of the kinetic energy are given.", "The remaining notes are on the crystal's structure and ground state.", "Dy is calculated as trivalent, with its 4f electrons held in the core, so their moment and levels are left out. Its PAW file is pslibrary's, regenerated with an added f projector that was set by agreement with VASP.", "r²SCAN can choose the wrong magnetic order, or give one to a crystal that really has none."], "caution": "Some of these results are doubtful; see the notes after them.", "values": {"infrared_active_lines": 33, "strongest_line_cm-1": 521, "its_intensity_km_per_mol": 2161, "total_intensity_km_per_mol": 12439, "highest_polar_longitudinal_frequency_cm-1": 731, "lines": [{"frequency_cm-1": 83, "symmetry": "Au (∥ b)", "relative_intensity": 0, "raman_active": false, "kinetic_energy": "Sr 44%, Dy 36%"}, {"frequency_cm-1": 88, "symmetry": "Bu (⊥ b)", "relative_intensity": 0, "raman_active": false, "kinetic_energy": "Dy 50%, Sr 39%"}, {"frequency_cm-1": 96, "symmetry": "Ag", "relative_intensity": null, "raman_active": true, "kinetic_energy": "Sr 82%, O 18%"}, {"frequency_cm-1": 102, "symmetry": "Au (∥ b)", "relative_intensity": 0, "raman_active": false, "kinetic_energy": "Sr 78%, Dy 18%"}, {"frequency_cm-1": 110, "symmetry": "Bg", "relative_intensity": null, "raman_active": true, "kinetic_energy": "Sr 94%"}, {"frequency_cm-1": 112, "symmetry": "Ag", "relative_intensity": null, "raman_active": true, "kinetic_energy": "Sr 55%, O 45%"}, {"frequency_cm-1": 117, "symmetry": "Bu (⊥ b)", "relative_intensity": 2, "raman_active": false, "kinetic_energy": "Sr 43%, Ru 31%, O 17%"}, {"frequency_cm-1": 122, "symmetry": "Au (∥ b)", "relative_intensity": 0, "raman_active": false, "kinetic_energy": "Dy 41%, Sr 26%, Ru 24%"}, {"frequency_cm-1": 122, "symmetry": "Au (∥ b)", "relative_intensity": 2, "raman_active": false, "kinetic_energy": "Dy 46%, Sr 29%, Ru 18%"}, {"frequency_cm-1": 129, "symmetry": "Ag", "relative_intensity": null, "raman_active": true, "kinetic_energy": "Sr 95%"}, {"frequency_cm-1": 131, "symmetry": "Bu (⊥ b)", "relative_intensity": 7, "raman_active": false, "kinetic_energy": "Sr 62%, Dy 20%"}, {"frequency_cm-1": 137, "symmetry": "Bg", "relative_intensity": null, "raman_active": true, "kinetic_energy": "Sr 84%, O 16%"}, {"frequency_cm-1": 142, "symmetry": "Bg", "relative_intensity": null, "raman_active": true, "kinetic_energy": "O 74%, Sr 26%", "motion": "turns RuO₆ groups"}, {"frequency_cm-1": 142, "symmetry": "Au (∥ b)", "relative_intensity": 5, "raman_active": false, "kinetic_energy": "Sr 62%, Dy 19%"}, {"frequency_cm-1": 145, "symmetry": "Bu (⊥ b)", "relative_intensity": 4, "raman_active": false, "kinetic_energy": "Sr 62%, Dy 23%"}, {"frequency_cm-1": 148, "symmetry": "Bg", "relative_intensity": null, "raman_active": true, "kinetic_energy": "O 73%, Sr 27%", "motion": "turns RuO₆ groups"}, {"frequency_cm-1": 154, "symmetry": "Bg", "relative_intensity": null, "raman_active": true, "kinetic_energy": "Sr 57%, O 43%"}, {"frequency_cm-1": 169, "symmetry": "Ag", "relative_intensity": null, "raman_active": true, "kinetic_energy": "Sr 58%, O 42%"}, {"frequency_cm-1": 185, "symmetry": "Au (∥ b)", "relative_intensity": 23, "raman_active": false, "kinetic_energy": "O 37%, Dy 36%, Ru 25%"}, {"frequency_cm-1": 191, "symmetry": "Bu (⊥ b)", "relative_intensity": 29, "raman_active": false, "kinetic_energy": "Dy 51%, O 34%"}, {"frequency_cm-1": 196, "symmetry": "Bu (⊥ b)", "relative_intensity": 36, "raman_active": false, "kinetic_energy": "Dy 47%, O 34%, Ru 16%"}, {"frequency_cm-1": 203, "symmetry": "Bu (⊥ b)", "relative_intensity": 9, "raman_active": false, "kinetic_energy": "O 35%, Dy 27%, Ru 22%"}, {"frequency_cm-1": 203, "symmetry": "Au (∥ b)", "relative_intensity": 11, "raman_active": false, "kinetic_energy": "Dy 33%, Ru 33%, O 33%", "motion": "shifts RuO₆ groups"}, {"frequency_cm-1": 211, "symmetry": "Au (∥ b)", "relative_intensity": 2, "raman_active": false, "kinetic_energy": "O 40%, Dy 28%, Sr 17%"}, {"frequency_cm-1": 218, "symmetry": "Ag", "relative_intensity": null, "raman_active": true, "kinetic_energy": "O 96%", "motion": "turns RuO₆ groups"}, {"frequency_cm-1": 244, "symmetry": "Ag", "relative_intensity": null, "raman_active": true, "kinetic_energy": "O 96%", "motion": "turns RuO₆ groups"}, {"frequency_cm-1": 264, "symmetry": "Bg", "relative_intensity": null, "raman_active": true, "kinetic_energy": "O 91%", "motion": "turns RuO₆ groups"}, {"frequency_cm-1": 266, "symmetry": "Au (∥ b)", "relative_intensity": 0, "raman_active": false, "kinetic_energy": "O 94%", "motion": "bends RuO₆ groups"}, {"frequency_cm-1": 267, "symmetry": "Au (∥ b)", "relative_intensity": 0, "raman_active": false, "kinetic_energy": "O 86%", "motion": "bends RuO₆ groups"}, {"frequency_cm-1": 277, "symmetry": "Bu (⊥ b)", "relative_intensity": 1, "raman_active": false, "kinetic_energy": "O 92%", "motion": "bends RuO₆ groups"}, {"frequency_cm-1": 287, "symmetry": "Bu (⊥ b)", "relative_intensity": 0, "raman_active": false, "kinetic_energy": "O 88%", "motion": "bends RuO₆ groups"}, {"frequency_cm-1": 308, "symmetry": "Au (∥ b)", "relative_intensity": 5, "raman_active": false, "kinetic_energy": "O 91%", "motion": "bends RuO₆ groups"}, {"frequency_cm-1": 327, "symmetry": "Ag", "relative_intensity": null, "raman_active": true, "kinetic_energy": "O 99%", "motion": "bends RuO₆ groups"}, {"frequency_cm-1": 333, "symmetry": "Bu (⊥ b)", "relative_intensity": 0, "raman_active": false, "kinetic_energy": "O 89%", "motion": "bends RuO₆ groups"}, {"frequency_cm-1": 348, "symmetry": "Au (∥ b)", "relative_intensity": 37, "raman_active": false, "kinetic_energy": "Ru 52%, O 46%", "motion": "bends RuO₆ groups"}, {"frequency_cm-1": 354, "symmetry": "Bg", "relative_intensity": null, "raman_active": true, "kinetic_energy": "O 98%", "motion": "bends RuO₆ groups"}, {"frequency_cm-1": 359, "symmetry": "Bu (⊥ b)", "relative_intensity": 40, "raman_active": false, "kinetic_energy": "O 51%, Ru 46%", "motion": "bends RuO₆ groups"}, {"frequency_cm-1": 366, "symmetry": "Bu (⊥ b)", "relative_intensity": 51, "raman_active": false, "kinetic_energy": "O 56%, Ru 41%", "motion": "bends RuO₆ groups"}, {"frequency_cm-1": 382, "symmetry": "Bu (⊥ b)", "relative_intensity": 4, "raman_active": false, "kinetic_energy": "O 66%, Ru 29%", "motion": "bends RuO₆ groups"}, {"frequency_cm-1": 385, "symmetry": "Bg", "relative_intensity": null, "raman_active": true, "kinetic_energy": "O 99%", "motion": "bends RuO₆ groups"}, {"frequency_cm-1": 394, "symmetry": "Ag", "relative_intensity": null, "raman_active": true, "kinetic_energy": "O 100%", "motion": "bends RuO₆ groups"}, {"frequency_cm-1": 394, "symmetry": "Au (∥ b)", "relative_intensity": 2, "raman_active": false, "kinetic_energy": "O 68%, Ru 27%", "motion": "bends RuO₆ groups"}, {"frequency_cm-1": 400, "symmetry": "Ag", "relative_intensity": null, "raman_active": true, "kinetic_energy": "O 100%", "motion": "bends RuO₆ groups"}, {"frequency_cm-1": 426, "symmetry": "Bg", "relative_intensity": null, "raman_active": true, "kinetic_energy": "O 100%", "motion": "bends RuO₆ groups"}, {"frequency_cm-1": 428, "symmetry": "Au (∥ b)", "relative_intensity": 0, "raman_active": false, "kinetic_energy": "O 85%", "motion": "bends RuO₆ groups"}, {"frequency_cm-1": 516, "symmetry": "Bu (⊥ b)", "relative_intensity": 11, "raman_active": false, "kinetic_energy": "O 91%", "motion": "stretches Ru–O antisymmetrically"}, {"frequency_cm-1": 521, "symmetry": "Au (∥ b)", "relative_intensity": 100, "raman_active": false, "kinetic_energy": "O 93%", "motion": "stretches Ru–O antisymmetrically"}, {"frequency_cm-1": 531, "symmetry": "Au (∥ b)", "relative_intensity": 5, "raman_active": false, "kinetic_energy": "O 90%", "motion": "stretches Ru–O antisymmetrically"}, {"frequency_cm-1": 531, "symmetry": "Bu (⊥ b)", "relative_intensity": 97, "raman_active": false, "kinetic_energy": "O 93%", "motion": "stretches Ru–O antisymmetrically"}, {"frequency_cm-1": 536, "symmetry": "Bu (⊥ b)", "relative_intensity": 88, "raman_active": false, "kinetic_energy": "O 94%", "motion": "stretches Ru–O antisymmetrically"}, {"frequency_cm-1": 550, "symmetry": "Au (∥ b)", "relative_intensity": 0, "raman_active": false, "kinetic_energy": "O 83%, Ru 16%", "motion": "stretches Ru–O antisymmetrically"}, {"frequency_cm-1": 569, "symmetry": "Bg", "relative_intensity": null, "raman_active": true, "kinetic_energy": "O 100%", "motion": "stretches Ru–O antisymmetrically"}, {"frequency_cm-1": 570, "symmetry": "Ag", "relative_intensity": null, "raman_active": true, "kinetic_energy": "O 100%", "motion": "stretches Ru–O antisymmetrically"}, {"frequency_cm-1": 577, "symmetry": "Ag", "relative_intensity": null, "raman_active": true, "kinetic_energy": "O 100%", "motion": "stretches Ru–O antisymmetrically"}, {"frequency_cm-1": 696, "symmetry": "Bg", "relative_intensity": null, "raman_active": true, "kinetic_energy": "O 99%", "motion": "stretches Ru–O antisymmetrically"}, {"frequency_cm-1": 737, "symmetry": "Bg", "relative_intensity": null, "raman_active": true, "kinetic_energy": "O 100%", "motion": "stretches Ru–O symmetrically"}, {"frequency_cm-1": 763, "symmetry": "Ag", "relative_intensity": null, "raman_active": true, "kinetic_energy": "O 100%", "motion": "stretches Ru–O symmetrically"}]}, "structure": {"cell": {"a": 5.767, "b": 5.808, "c": 9.972, "beta": 124.99}, "sites": [["Sr", "4e", 0.2583, 0.0336, 0.7508], ["Dy", "2a", 0, 0, 0], ["Ru", "2d", 0.5, 0, 0.5], ["O", "4e", 0.1945, 0.0174, 0.2667], ["O", "4e", 0.2693, 0.6998, 0.0375], ["O", "4e", 0.3423, 0.2301, 0.0392]], "relaxed_in": "r²SCAN", "starting_structure": "a calculated one from the Materials Project"}, "ground_state": {"method": "r²SCAN", "program": "our DFT code", "energy_above_hull_meV_per_atom": 0, "magnetic_order_without_4f_moments": "antiferromagnetic"}, "notes_on_the_results": {"notes": ["The second strongest line, at 531 cm⁻¹, is 97% as strong as the strongest, so a small error could make them change places.", "The Born charges, as means over directions and each element's atoms, are 2.49 for Sr, 5.26 for Dy, 6.11 for Ru and −2.72 for O. A line's dipole needn't follow from the mean Born charges, since their principal values run from −4.79 to −1.60 for O.", "The remaining notes are on the crystal's structure and ground state.", "Without a U, the gap in r²SCAN of a compound with moments on an open d shell can be several times too narrow.", "The ground state leaves out spin–orbit coupling, which is strong on Ru, and can change or remove the moments, and with them the order and any gap."]}, "run_times": {"this_property": ["Our DFT code, r²SCAN finite-difference Γ-point phonons with their ground state (20 atoms, 90 k-points, spin-polarised): 37 min on 16 vCPUs (AMD EPYC).", "Our DFT code, r²SCAN single point with Berry-phase polarisation, 31 runs (20 atoms, 245 k-points, spin-polarised): 38 to 70 s each on 16 vCPUs (AMD EPYC), summing to 29 min.", "Our DFT code, HSE06 single point (20 atoms, 36 k-points, spin-polarised): 9.8 min on 16 vCPUs (AMD EPYC).", "Our DFT code, HSE06 DFPT permittivity and Born charges with their ground state (20 atoms, 36 k-points, spin-polarised): 41 min on 32 vCPUs (AMD EPYC).", "Together these used 42 vCPU-hours."]}}